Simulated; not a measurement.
{"material": "amorphous C₃₉Si₃₁N₃₀ at 3.157 g/cm³", "nominal_atomic_percent": {"C": 39.0, "N": 30.0, "Si": 31.0}, "how_its_cells_were_made": "Learned potentials (NEPs) cooled 6 melts of about 100 atoms (starting temperature 4200 to 5100 K) at 9.2 to 11 K/ps, at the stated density. Of several coolings of each, the amorphous one of lowest energy was annealed by the learned potential PET-MAD. The amorphous ones were 6 from NEP89. VASP, in r²SCAN+rVV10 without spin, then relaxed each glass's atoms at 0 K. Springs hindered gas molecules from forming while it was hot. The density is an input. So fast a quench leaves far more dangling bonds than a real film has, and the composition may really crystallise or unmix.", "cell": "Number 6 of 6. One cell's values scatter about the glass's.", "atoms_in_the_cell": {"C": 39, "N": 30, "Si": 31}, "structure": {"method": "A learned potential's quench, last relaxed in r²SCAN+rVV10 by our DFT code.", "cubic_cell_side_angstrom": 9.745, "positions_angstrom": {"C": [[0.62, 3.34, 6.7], [7.77, 4.57, 4.31], [7.51, 2.46, 5.11], [8.67, 4.2, 5.42], [2.82, 4.39, 7.06], [8.06, 3.15, 6.3], [5.08, 3.6, 1.31], [0.11, 7.0, 9.31], [4.3, 7.46, 7.76], [9.29, 9.01, 7.85], [6.87, 3.39, 4.26], [9.22, 2.58, 7.01], [2.75, 1.0, 8.43], [5.51, 3.55, 3.81], [2.52, 6.03, 0.69], [9.65, 6.73, 6.25], [0.31, 6.75, 5.0], [2.84, 0.38, 0.07], [3.42, 0.11, 7.56], [8.72, 8.98, 3.95], [1.37, 7.1, 8.54], [9.06, 1.48, 7.81], [9.47, 1.16, 9.15], [0.92, 5.64, 5.75], [1.65, 7.93, 7.42], [0.21, 4.39, 5.8], [4.56, 2.96, 0.3], [1.93, 3.13, 7.08], [3.82, 8.93, 9.67], [2.18, 2.22, 8.21], [3.9, 8.73, 8.23], [2.53, 4.79, 8.5], [8.34, 0.28, 7.27], [5.48, 4.22, 2.38], [4.98, 4.66, 4.83], [5.3, 9.39, 0.34], [2.23, 6.02, 9.01], [2.42, 5.49, 6.04], [0.79, 8.99, 7.08]], "N": [[2.87, 3.53, 3.62], [4.09, 1.25, 2.5], [2.59, 6.23, 3.38], [7.17, 3.06, 9.06], [7.7, 8.28, 1.34], [3.47, 1.32, 5.05], [0.36, 7.25, 2.15], [0.81, 0.08, 6.01], [5.09, 2.46, 7.17], [6.01, 9.28, 3.58], [7.95, 5.2, 1.31], [5.79, 9.74, 6.25], [0.85, 1.72, 3.81], [8.21, 5.5, 8.18], [3.95, 7.92, 5.08], [6.46, 7.14, 5.8], [6.97, 7.84, 8.29], [9.42, 9.43, 9.22], [5.52, 6.58, 0.6], [8.49, 2.5, 2.05], [0.56, 4.51, 2.67], [1.86, 8.9, 3.82], [0.02, 3.82, 9.65], [6.58, 6.73, 3.19], [1.83, 2.47, 1.27], [8.11, 1.45, 4.6], [5.79, 5.02, 7.51], [5.97, 0.56, 9.1], [4.02, 8.14, 2.28], [0.15, 0.12, 1.77]], "Si": [[8.55, 2.6, 0.29], [4.66, 4.06, 6.67], [1.11, 0.83, 0.6], [3.43, 1.8, 1.06], [4.95, 9.55, 2.25], [8.62, 4.23, 2.58], [6.38, 5.74, 1.8], [9.03, 5.37, 9.67], [3.86, 7.24, 0.83], [9.41, 8.35, 0.92], [5.85, 6.73, 7.43], [3.11, 7.23, 6.45], [4.42, 1.02, 6.42], [1.68, 3.47, 9.49], [1.87, 0.61, 4.7], [8.72, 7.15, 7.82], [3.12, 7.82, 3.62], [8.82, 0.17, 5.5], [6.67, 9.53, 7.71], [5.7, 2.24, 8.84], [5.55, 8.51, 5.11], [7.29, 4.18, 7.74], [0.41, 7.98, 3.68], [4.07, 2.33, 3.8], [1.44, 5.94, 2.13], [6.46, 7.95, 0.25], [1.42, 3.06, 2.93], [3.2, 5.03, 4.38], [9.1, 1.04, 3.02], [7.33, 8.29, 3.03], [6.44, 5.89, 4.64]]}}, "density": {"method": "It's an input.", "g_per_cm3": 3.16}, "pressure": {"method": "The static pressure at that density, in r²SCAN+rVV10 by our DFT code.", "known_error": "It was within 1.5 GPa of VASP's in 19 films. It depends on the quench, and isn't a prediction of a deposited film's stress.", "caution": "Some of these results are doubtful; see the notes after them.", "gpa": 11.5, "notes_on_the_results": {"caution": ["At this density the quenched network is strongly compressed, so the values below aren't those of a film that is free of stress."]}}, "thermal_conductivity": {"method": "Calculated by the harmonic theory of Allen and Feldman, in r²SCAN+rVV10 without spin, by our plane-wave PAW DFT code. That relaxed the cell's atoms again at its volume, to 0.003 eV/Å, and found its force constants by perturbation theory, at 500 eV and the k-point (¼, ¼, ¼). They were interpolated to 4×4×4 wavevectors. The long-ranged forces of the Born charges are left out in this cell, where the filled and empty levels at that k-point, which may be a defect's, lie within 0.5 eV, and the levels there are smeared by 0.05 eV. A mode's diffusivity sums its couplings to the others by the heat flux, and we gave that sum's delta function a Gaussian's standard deviation of 2.1 meV, which is four spacings of the lower half of the modes. The modes have Bose–Einstein statistics, and the structure is frozen at every temperature. Anharmonicity, the long free paths of sound waves, any electrons' heat and a film's interfaces are left out.", "known_error": "It failed its check, and can read far too low. For 17 films of silicon nitride, silicon and carbon at room temperature, it gave a median 0.7 of the measured value, and 0.4 to 1.0 for eight in ten. It told them apart no better than one constant does. Hydrogenated silicon came out at a third of the measured value, and a bulk diamond-like carbon at under a tenth. Three carbon films read 0.8 to 1.5 at room temperature, and 0.4 to 0.9 at 100 K.", "cautions": ["Some of these results are doubtful; see the notes after them."], "at_300_k_w_per_m_k": 1.53, "along_x_y_and_z_at_300_k_w_per_m_k": [1.39, 1.62, 1.59], "by_temperature_w_per_m_k": {"100 K": 0.528, "150 K": 0.89, "200 K": 1.17, "250 K": 1.38, "300 K": 1.53, "400 K": 1.73, "500 K": 1.85, "600 K": 1.92}, "notes_on_the_results": {"cautions": ["In this cell, halving or doubling the Gaussian changes the value at 300 K by 12%.", "In this cell, halving or doubling the Gaussian changes the value at 100 K by 28%."]}}, "run_times": ["r²SCAN+rVV10 relaxation, perturbation theory and Allen–Feldman sums in our DFT code (100 atoms): 440 s on 16 vCPUs (AMD EPYC)."]}